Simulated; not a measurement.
{"property": "hyperfine couplings of a paramagnetic defect, as ESR and ENDOR would see them", "host": "zinc-blende GaAs", "formula": "GaAs", "defect": "Re on a site of Ga", "symbol": "Re_Ga", "charge": 1, "spin_S": "1/2", "method": "HSE06 in the plane-wave PAW program VASP 6.6.1 (a patched build), in a supercell at a fixed spin. The starting structure and the spin came from an earlier search over sites, shapes and spins, in r²SCAN and HSE06 in our DFT code.", "no_result": "Its calculation didn't finish. So it has no couplings here, which says nothing of the real defect's.", "run_times": ["an HSE06 relaxation and hyperfine couplings in VASP, with no result as it passed its time limit: 60,004 s on 32 vCPUs (Intel Xeon)."]}